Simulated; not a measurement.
{"subject": "Diffusion of Ti along the Σ13 (431)[-111] symmetric tilt boundary of W (bcc)", "series": ["Solutes and the host's own atoms diffusing along the Σ13 (431)[-111] symmetric tilt boundary of W (bcc), in which the moving element changes", "Diffusion of Ti along grain boundaries of W (bcc), in which the boundary changes", "Diffusion of Ti along the Σ13 (431)[-111] symmetric tilt boundary of metals, in which the host changes"], "method": "Plane-wave PAW r²SCAN, at a cutoff of 360 eV, with no spin–orbit coupling, zero-point energy, tunnelling or entropy. The periodic cell has 160 sites and one defect, 10.4 Å from its images. Its size is fixed, as are the atoms at its second boundary, 12.7 Å away. The perfect crystal's cell has 128 sites, and meshes that are about as dense. A learned potential proposed the defect's forms and the hops between them, some of several atoms at once, within about 4.5 Å of the boundary. An optimiser of ours then relaxed on r²SCAN's forces the forms that might be lowest, and the forms and saddles of the lowest routes, aiming at 0.03 eV/Å, on 4 k-points and with a Gaussian smearing of 0.25 eV. Those runs had no spin. It passed by those of the host's hops that the potential, corrected by the case's DFT results, put about 0.3 eV or more under their route's top. Hops in which atoms pass from site to site in a ring round the cell were left out. Each relaxed hop was traced from end to end, in steps that move no atom by more than about 1 Å, so a short one may have no points but its ends and its top. No frequencies were calculated. Each energy is a single point on 24 k-points, with a search for lower electronic states, extrapolated from a smearing of 0.15 eV. There the program solves a few k-points and interpolates to the rest, and the search's trials take a coarser mesh. The other methods are such single points on r²SCAN's deciding structures, on 24 k-points, scaled to their own volume of W: PBEsol (330 eV, lengths × 0.9952) and RPBE (330 eV, lengths × 1.0091). Lengths, charges and moments are r²SCAN's. A route is a chain of hops that carries Ti on without end, at least partly along the named direction, and its migration barrier is its highest point over that defect's lowest form. A guest and its vacancy or extra atom travel together, within about half the cell's width, so routes on which they part are left out. Each activation energy counts from the lowest state in its own cell, so where the boundary binds the mover it can have a higher one than the crystal and still carry more. An activation energy adds the cost of forming that defect from the lowest state of Ti in the same cell, with the host's atoms taken from or given to the perfect crystal.", "known_errors": "In random cases without a gap, a second search, twice as hard and on another potential, changed the easiest direction's value by 0.03 eV on average (2% of the mean value), and by over 0.1 eV in 4 of 32, and the other direction's by 0.02 eV on average (1% of the mean value), and by over 0.1 eV in 3 of 32. In tests, mostly of metals' grain boundaries, a new search in a cell of about twice the area changed the easiest direction's value by 0.15 eV on average (8% of the mean value), and by over 0.1 eV in 7 of 12, and the other direction's by 0.13 eV on average (6% of the mean value), and by over 0.1 eV in 3 of 11. One ordered boundary or interface at 0 K isn't a real one, which is more disordered and has many routes.", "lab_check": "This sort missed its lab check, of activation energies in metals. Differences between guests in one metal were off by 0.41 eV, or 148% of their measured size. Differences between metals' self-diffusion were off by 0.50 eV, or 54% of their measured size. Most guests' measurements are of the triple product, which includes segregation, and were compared with the route's top over the guest in the perfect crystal. The median of three of our higher-energy boundaries stood for a polycrystal. Each was taken in its easiest direction, though a real polycrystal needs the harder ones too.", "clean_boundary": {"method": "r²SCAN", "crystal": "bcc", "sigma": 13, "disorientation_deg": 27.8, "energy_J_m2": 2.544, "excess_volume_A": 0.31, "work_of_separation_J_m2": 5.02, "roomiest_hole_radius_A": 2.1, "roomiest_hole_radius_in_the_bulk_A": 1.77, "repeat_in_coincidence_cells": 1, "found_by": "A search of 2,739 trials on interatomic potentials, ranked by the learned PET-MAD, varied the grains' slide, the boundary's number of atoms and its repeat, at the crystal's composition. r²SCAN relaxed the lowest candidates, and this is the lowest of those that ended soundly, or the simplest that ties with it."}, "in_the_perfect_crystal": [{"defect": "Ti on a site", "searched": {"PET-MAD": {"starts": 5, "forms": 1}, "r²SCAN": {"forms": 1}}, "forms": [{"form": "A", "Ti": {"neighbours_A": {"W": [2.75, 2.75, 2.75, 2.75, 2.75, 2.75, 2.75, 2.75, 3.16, 3.16, 3.16, 3.16, 3.16, 3.16]}, "next_atom_beyond_those_A": 4.48, "Voronoi_volume_A3": 16.0, "from_the_nearest_W_site_A": 0.0, "Bader_charge_e": 1.28}, "over_the_lowest_form_eV": {"r²SCAN": 0.0}}], "lowest_form_over_the_lowest_state_of_Ti_here_eV": {"r²SCAN": 0.0, "PBEsol": 0.0, "RPBE": 0.0}}, {"defect": "Ti in place of W, with one W vacancy", "searched": {"PET-MAD": {"starts": 25, "forms": 5, "paths": 15}, "r²SCAN": {"forms": 4, "paths": 2, "further_tops_looked_at": 1}}, "forms": [{"form": "A", "Ti": {"neighbours_A": {"W": [2.75, 2.75, 2.75, 2.75, 2.75, 2.75, 2.76, 2.77, 3.16, 3.16, 3.16, 3.16, 3.16, 3.17]}, "next_atom_beyond_those_A": 4.48, "Voronoi_volume_A3": 16.0, "from_the_nearest_W_site_A": 0.0, "Bader_charge_e": 1.28}, "emptiest_W_site_before_it_was_emptied": {"neighbours_A": {"W": [2.74, 2.74, 2.74, 2.74, 2.74, 2.74, 2.74, 2.74, 3.17, 3.17, 3.17, 3.17, 3.17, 3.17]}, "next_atom_beyond_those_A": 4.48, "Voronoi_volume_A3": 15.9}, "nearest_atom_to_that_site_now_A": 2.71, "Ti_to_that_A": 5.25, "over_the_lowest_form_eV": {"r²SCAN": 0.0}}, {"form": "B", "Ti": {"neighbours_A": {"W": [2.75, 2.75, 2.75, 2.75, 2.76, 2.76, 2.76, 2.76, 3.15, 3.15, 3.15, 3.15, 3.16, 3.17]}, "next_atom_beyond_those_A": 4.47, "Voronoi_volume_A3": 16.0, "from_the_nearest_W_site_A": 0.01, "Bader_charge_e": 1.28}, "emptiest_W_site_before_it_was_emptied": {"neighbours_A": {"W": [2.74, 2.74, 2.74, 2.74, 2.74, 2.74, 2.74, 2.74, 3.17, 3.17, 3.17, 3.17, 3.17, 3.17]}, "next_atom_beyond_those_A": 4.48, "Voronoi_volume_A3": 15.9}, "nearest_atom_to_that_site_now_A": 2.71, "Ti_to_that_A": 4.47, "over_the_lowest_form_eV": {"r²SCAN": 0.03}}, {"form": "C", "Ti": {"neighbours_A": {"W": [2.75, 2.75, 2.75, 2.75, 2.75, 2.75, 2.75, 2.79, 3.16, 3.16, 3.16, 3.16, 3.16, 3.16]}, "next_atom_beyond_those_A": 4.48, "Voronoi_volume_A3": 16.0, "from_the_nearest_W_site_A": 0.0, "Bader_charge_e": 1.27}, "emptiest_W_site_before_it_was_emptied": {"neighbours_A": {"W": [2.74, 2.74, 2.74, 2.74, 2.74, 2.74, 2.74, 2.74, 3.17, 3.17, 3.17, 3.17, 3.17, 3.17]}, "next_atom_beyond_those_A": 4.48, "Voronoi_volume_A3": 15.9}, "nearest_atom_to_that_site_now_A": 2.7, "Ti_to_that_A": 5.49, "over_the_lowest_form_eV": {"r²SCAN": 0.1}}, {"form": "D", "Ti": {"neighbours_A": {"W": [2.73, 2.73, 2.73, 2.77, 2.77, 2.78, 2.84, 3.09, 3.09, 3.09, 3.21, 3.21, 3.21]}, "next_atom_beyond_those_A": 4.37, "Voronoi_volume_A3": 17.8, "from_the_nearest_W_site_A": 0.1, "Bader_charge_e": 1.3}, "emptiest_W_site_before_it_was_emptied": {"neighbours_A": {"W": [2.74, 2.74, 2.74, 2.74, 2.74, 2.74, 2.74, 2.74, 3.17, 3.17, 3.17, 3.17, 3.17, 3.17]}, "next_atom_beyond_those_A": 4.48, "Voronoi_volume_A3": 15.9}, "nearest_atom_to_that_site_now_A": 2.64, "Ti_to_that_A": 2.64, "over_the_lowest_form_eV": {"r²SCAN": 0.11}}], "lowest_form_over_the_lowest_state_of_Ti_here_eV": {"r²SCAN": 3.6, "PBEsol": 3.44, "RPBE": 3.23}, "main_hops": [{"hop": 1, "between_forms": ["D", "D"], "atoms_that_move_A": [["Ti", 2.54]], "Ti_at_the_top": {"neighbours_A": {"W": [2.69, 2.69, 2.69, 2.69, 2.69, 2.69]}, "next_atom_beyond_those_A": 3.4, "Voronoi_volume_A3": 19.8, "Bader_charge_e": 1.25}, "top_over_its_two_ends_eV": {"r²SCAN": [1.26, 1.26]}, "top_over_the_lowest_form_eV": {"r²SCAN": 1.38}}, {"hop": 2, "between_forms": ["D", "B"], "atoms_that_move_A": [["W", 2.67]], "W_at_the_top": {"neighbours_A": {"W": [2.67, 2.67, 2.67, 2.69, 2.7, 2.7]}, "next_atom_beyond_those_A": 3.26, "Voronoi_volume_A3": 19.5, "Bader_charge_e": 0.07}, "top_over_its_two_ends_eV": {"r²SCAN": [1.85, 1.94]}, "top_over_the_lowest_form_eV": {"r²SCAN": 1.97}}], "lowest_route_in_any_direction": {"hops_in_a_repeat": 7, "repeat_A": 2.74, "highest_hop": 2, "migration_barrier_eV": {"r²SCAN": 1.97, "PBEsol": 1.85, "RPBE": 1.75}}}, {"defect": "Ti as an interstitial, or on a site beside an interstitial W atom", "not_calculated": "The learned potential put this defect's forms, and any routes that it found, over 1 eV above another's."}], "at_the_boundary": [{"defect": "Ti on a site", "searched": {"PET-MAD": {"starts": 23, "forms": 7}, "r²SCAN": {"forms": 2}}, "forms": [{"form": "A", "Ti": {"height_A": 0.8, "neighbours_A": {"W": [2.75, 2.76, 2.8, 2.91, 2.91, 2.91, 2.96, 3.0, 3.22, 3.23, 3.29, 3.32, 3.43]}, "next_atom_beyond_those_A": 3.45, "Voronoi_volume_A3": 18.6, "from_the_nearest_W_site_A": 0.16, "Bader_charge_e": 1.31}, "over_the_lowest_form_eV": {"r²SCAN": 0.0}}], "lowest_form_over_the_lowest_state_of_Ti_here_eV": {"r²SCAN": 0.0, "PBEsol": 0.0, "RPBE": 0.0}}, {"defect": "Ti in place of W, with one W vacancy", "searched": {"PET-MAD": {"starts": 280, "forms": 261, "paths": 550}, "r²SCAN": {"forms": 35, "paths": 35, "further_tops_looked_at": 8}}, "forms": [{"form": "A", "Ti": {"height_A": 0.8, "neighbours_A": {"W": [2.77, 2.79, 2.82, 2.87, 3.01, 3.01, 3.02, 3.14, 3.17, 3.19, 3.37, 3.37, 3.5, 3.5]}, "next_atom_beyond_those_A": 4.0, "Voronoi_volume_A3": 20.1, "from_the_nearest_W_site_A": 0.21, "Bader_charge_e": 1.31}, "emptiest_W_site_before_it_was_emptied": {"height_A": 0.62, "neighbours_A": {"W": [2.54, 2.57, 2.71, 2.72, 2.74, 2.74, 2.87, 3.01, 3.04, 3.11, 3.17, 3.28]}, "next_atom_beyond_those_A": 4.22, "Voronoi_volume_A3": 16.1}, "nearest_atom_to_that_site_now_A": 2.29, "Ti_to_that_A": 2.56, "over_the_lowest_form_eV": {"r²SCAN": 0.0}}, {"form": "B", "Ti": {"height_A": 2.05, "neighbours_A": {"W": [2.7, 2.75, 2.77, 2.86, 2.91, 2.96, 3.0, 3.05, 3.08, 3.12, 3.35, 3.37, 3.54]}, "next_atom_beyond_those_A": 3.91, "Voronoi_volume_A3": 19.3, "from_the_nearest_W_site_A": 0.4, "Bader_charge_e": 1.29}, "emptiest_W_site_before_it_was_emptied": {"height_A": 0.62, "neighbours_A": {"W": [2.54, 2.57, 2.71, 2.72, 2.74, 2.74, 2.87, 3.01, 3.04, 3.11, 3.17, 3.28]}, "next_atom_beyond_those_A": 4.22, "Voronoi_volume_A3": 16.1}, "nearest_atom_to_that_site_now_A": 2.19, "Ti_to_that_A": 2.19, "over_the_lowest_form_eV": {"r²SCAN": 0.3}}, {"form": "C", "Ti": {"height_A": 1.72, "neighbours_A": {"W": [2.47, 2.69, 2.72, 2.75, 2.87, 2.88, 3.03, 3.13, 3.13]}, "next_atom_beyond_those_A": 3.25, "Voronoi_volume_A3": 18.9, "from_the_nearest_W_site_A": 0.15, "Bader_charge_e": 1.21}, "emptiest_W_site_before_it_was_emptied": {"height_A": 1.76, "neighbours_A": {"W": [2.54, 2.67, 2.72, 2.74, 2.74, 2.76, 2.85, 3.0, 3.09, 3.17, 3.21]}, "next_atom_beyond_those_A": 3.36, "Voronoi_volume_A3": 16.8}, "nearest_atom_to_that_site_now_A": 2.21, "Ti_to_that_A": 2.61, "over_the_lowest_form_eV": {"r²SCAN": 0.68}}, {"form": "D", "Ti": {"height_A": 1.68, "neighbours_A": {"W": [2.54, 2.7, 2.74, 2.75, 2.76, 2.83, 2.84, 3.01, 3.11, 3.13, 3.2, 3.27]}, "next_atom_beyond_those_A": 3.33, "Voronoi_volume_A3": 16.6, "from_the_nearest_W_site_A": 0.1, "Bader_charge_e": 1.23}, "emptiest_W_site_before_it_was_emptied": {"height_A": 1.76, "neighbours_A": {"W": [2.54, 2.67, 2.72, 2.74, 2.74, 2.76, 2.85, 3.0, 3.09, 3.17, 3.21]}, "next_atom_beyond_those_A": 3.36, "Voronoi_volume_A3": 16.8}, "nearest_atom_to_that_site_now_A": 2.22, "Ti_to_that_A": 5.76, "over_the_lowest_form_eV": {"r²SCAN": 0.68}}, {"form": "E", "Ti": {"height_A": 1.69, "neighbours_A": {"W": [2.53, 2.68, 2.72, 2.75, 2.77, 2.84, 2.86, 3.04, 3.13, 3.13, 3.21]}, "next_atom_beyond_those_A": 3.32, "Voronoi_volume_A3": 16.8, "from_the_nearest_W_site_A": 0.11, "Bader_charge_e": 1.23}, "emptiest_W_site_before_it_was_emptied": {"height_A": 1.76, "neighbours_A": {"W": [2.54, 2.67, 2.72, 2.74, 2.74, 2.76, 2.85, 3.0, 3.09, 3.17, 3.21]}, "next_atom_beyond_those_A": 3.36, "Voronoi_volume_A3": 16.8}, "nearest_atom_to_that_site_now_A": 2.23, "Ti_to_that_A": 6.55, "over_the_lowest_form_eV": {"r²SCAN": 0.7}}, {"form": "F", "Ti": {"height_A": 1.77, "neighbours_A": {"W": [2.48, 2.64, 2.77, 2.79, 2.82, 2.89, 2.9, 2.98, 3.05]}, "next_atom_beyond_those_A": 3.23, "Voronoi_volume_A3": 17.9, "from_the_nearest_W_site_A": 0.06, "Bader_charge_e": 1.16}, "emptiest_W_site_before_it_was_emptied": {"height_A": 1.76, "neighbours_A": {"W": [2.54, 2.67, 2.72, 2.74, 2.74, 2.76, 2.85, 3.0, 3.09, 3.17, 3.21]}, "next_atom_beyond_those_A": 3.36, "Voronoi_volume_A3": 16.8}, "nearest_atom_to_that_site_now_A": 2.27, "Ti_to_that_A": 2.71, "over_the_lowest_form_eV": {"r²SCAN": 0.71}}, {"form": "G", "Ti": {"height_A": 0.64, "neighbours_A": {"W": [2.54, 2.6, 2.66, 2.71, 2.75, 2.76, 2.84, 2.97, 3.0, 3.09, 3.13, 3.2]}, "next_atom_beyond_those_A": 4.24, "Voronoi_volume_A3": 15.8, "from_the_nearest_W_site_A": 0.03, "Bader_charge_e": 1.14}, "emptiest_W_site_before_it_was_emptied": {"height_A": 1.76, "neighbours_A": {"W": [2.54, 2.67, 2.72, 2.74, 2.74, 2.76, 2.85, 3.0, 3.09, 3.17, 3.21]}, "next_atom_beyond_those_A": 3.36, "Voronoi_volume_A3": 16.8}, "nearest_atom_to_that_site_now_A": 2.2, "Ti_to_that_A": 5.21, "over_the_lowest_form_eV": {"r²SCAN": 0.9}}, {"form": "H", "Ti": {"height_A": 0.63, "neighbours_A": {"W": [2.55, 2.59, 2.67, 2.76, 2.76, 2.77, 2.79, 2.96, 3.0, 3.08, 3.15, 3.23]}, "next_atom_beyond_those_A": 4.26, "Voronoi_volume_A3": 15.8, "from_the_nearest_W_site_A": 0.06, "Bader_charge_e": 1.14}, "emptiest_W_site_before_it_was_emptied": {"height_A": 1.76, "neighbours_A": {"W": [2.54, 2.67, 2.72, 2.74, 2.74, 2.76, 2.85, 3.0, 3.09, 3.17, 3.21]}, "next_atom_beyond_those_A": 3.36, "Voronoi_volume_A3": 16.8}, "nearest_atom_to_that_site_now_A": 2.21, "Ti_to_that_A": 4.22, "over_the_lowest_form_eV": {"r²SCAN": 0.99}}], "lowest_form_over_the_lowest_state_of_Ti_here_eV": {"r²SCAN": 2.07, "PBEsol": 2.03, "RPBE": 1.91}, "main_hops": [{"hop": 1, "between_forms": ["F", "C"], "atoms_that_move_A": [["Ti", 2.57]], "Ti_at_the_top": {"height_A": 1.73, "neighbours_A": {"W": [2.58, 2.65, 2.65, 2.68, 2.73, 2.92]}, "next_atom_beyond_those_A": 3.27, "Voronoi_volume_A3": 19.7, "Bader_charge_e": 1.14}, "top_over_its_two_ends_eV": {"r²SCAN": [0.92, 0.95]}, "top_over_the_lowest_form_eV": {"r²SCAN": 1.63}}, {"hop": 2, "between_forms": ["one that isn't listed", "F"], "atoms_that_move_A": [["W", 2.59]], "W_at_the_top": {"height_A": 1.64, "neighbours_A": {"W": [2.55, 2.64, 2.8, 2.84, 2.99, 3.0, 3.21], "Ti": [2.68]}, "next_atom_beyond_those_A": 3.29, "Voronoi_volume_A3": 19.6, "Bader_charge_e": -0.04}, "top_over_the_lowest_form_eV": {"r²SCAN": 1.7}}, {"hop": 3, "between_forms": ["D", "one that isn't listed"], "atoms_that_move_A": [["W", 2.68]], "W_at_the_top": {"height_A": 1.74, "neighbours_A": {"W": [2.54, 2.6, 2.62, 2.68, 2.69, 2.98]}, "next_atom_beyond_those_A": 3.32, "Voronoi_volume_A3": 19.3, "Bader_charge_e": -0.02}, "top_over_the_lowest_form_eV": {"r²SCAN": 1.74}}, {"hop": 4, "between_forms": ["D", "E"], "atoms_that_move_A": [["W", 2.68]], "W_at_the_top": {"height_A": 1.74, "neighbours_A": {"W": [2.54, 2.6, 2.62, 2.68, 2.69, 2.98]}, "next_atom_beyond_those_A": 3.32, "Voronoi_volume_A3": 19.3, "Bader_charge_e": -0.01}, "top_over_its_two_ends_eV": {"r²SCAN": [1.08, 1.05]}, "top_over_the_lowest_form_eV": {"r²SCAN": 1.76}}, {"hop": 5, "between_forms": ["B", "H"], "atoms_that_move_A": [["W", 2.6], ["Ti", 2.14]], "Ti_at_the_top": {"height_A": 0.82, "neighbours_A": {"W": [2.67, 2.7, 2.71, 2.8, 2.81, 2.85, 2.88, 2.89, 2.98, 2.98, 3.29, 3.4]}, "next_atom_beyond_those_A": 3.99, "Voronoi_volume_A3": 17.2, "Bader_charge_e": 1.21}, "top_over_its_two_ends_eV": {"r²SCAN": [1.46, 0.78]}, "top_over_the_lowest_form_eV": {"r²SCAN": 1.76}}, {"hop": 6, "between_forms": ["G", "H"], "atoms_that_move_A": [["W", 2.68]], "W_at_the_top": {"height_A": 1.75, "neighbours_A": {"W": [2.53, 2.59, 2.62, 2.68, 2.71]}, "next_atom_beyond_those_A": 2.99, "Voronoi_volume_A3": 19.3, "Bader_charge_e": -0.02}, "top_over_its_two_ends_eV": {"r²SCAN": [1.14, 1.06]}, "top_over_the_lowest_form_eV": {"r²SCAN": 2.05}}], "lowest_route_along_[-111]": {"hops_in_a_repeat": 9, "repeat_A": {"[-111]": 2.74, "[2-57]": 0.0}, "highest_hop": 4, "migration_barrier_eV": {"r²SCAN": 1.76, "PBEsol": 1.63, "RPBE": 1.62}}, "lowest_route_along_[2-57]": {"hops_in_a_repeat": 40, "repeat_A": {"[-111]": 0.92, "[2-57]": 9.33}, "highest_hop": 6, "migration_barrier_eV": {"r²SCAN": 2.05, "PBEsol": 1.91, "RPBE": 1.93}}}, {"defect": "Ti as an interstitial, or on a site beside an interstitial W atom", "searched": {"PET-MAD": {"starts": 188, "forms": 40, "paths": 693}, "r²SCAN": {"forms": 18, "paths": 11, "further_tops_looked_at": 8}}, "forms": [{"form": "A", "Ti": {"height_A": 1.53, "neighbours_A": {"W": [2.23, 2.4, 2.62, 2.73, 2.76, 2.89]}, "next_atom_beyond_those_A": 2.93, "Voronoi_volume_A3": 14.8, "from_the_nearest_W_site_A": 0.69, "Bader_charge_e": 1.03}, "W_atom_farthest_off_a_site": {"height_A": 0.44, "neighbours_A": {"Ti": [2.23], "W": [2.46, 2.5, 2.67, 2.73, 2.79, 2.82, 2.87, 2.93, 3.01]}, "next_atom_beyond_those_A": 3.62, "Voronoi_volume_A3": 14.7, "from_the_nearest_W_site_A": 1.55}, "Ti_to_that_A": 2.23, "host_atoms_well_off_their_sites": 1, "over_the_lowest_form_eV": {"r²SCAN": 0.0}}, {"form": "B", "Ti": {"height_A": 0.55, "neighbours_A": {"W": [2.25, 2.41, 2.43, 2.71, 2.71, 2.79, 2.79, 2.86, 2.89, 2.99]}, "next_atom_beyond_those_A": 3.67, "Voronoi_volume_A3": 14.4, "from_the_nearest_W_site_A": 1.65, "Bader_charge_e": 0.93}, "over_the_lowest_form_eV": {"r²SCAN": 0.01}}, {"form": "C", "Ti": {"height_A": 0.89, "neighbours_A": {"W": [2.73, 2.75, 2.76, 2.84, 2.89, 2.94, 2.94, 2.96, 3.21, 3.27, 3.35, 3.38]}, "next_atom_beyond_those_A": 3.46, "Voronoi_volume_A3": 18.8, "from_the_nearest_W_site_A": 0.06, "Bader_charge_e": 1.29}, "W_atom_farthest_off_a_site": {"height_A": 0.52, "neighbours_A": {"W": [2.32, 2.44, 2.48, 2.7, 2.74, 2.78, 2.81, 2.85, 2.91, 3.06]}, "next_atom_beyond_those_A": 3.61, "Voronoi_volume_A3": 14.8, "from_the_nearest_W_site_A": 1.64}, "Ti_to_that_A": 3.61, "host_atoms_well_off_their_sites": 1, "over_the_lowest_form_eV": {"r²SCAN": 0.24}}, {"form": "D", "Ti": {"height_A": 1.71, "neighbours_A": {"W": [2.6, 2.72, 2.73, 2.74, 2.82, 2.91, 2.91, 2.94, 2.95, 3.16, 3.18, 3.28]}, "next_atom_beyond_those_A": 3.43, "Voronoi_volume_A3": 17.1, "from_the_nearest_W_site_A": 0.15, "Bader_charge_e": 1.28}, "W_atom_farthest_off_a_site": {"height_A": 0.45, "neighbours_A": {"W": [2.34, 2.44, 2.55, 2.65, 2.71, 2.74, 2.75, 2.81, 2.97]}, "next_atom_beyond_those_A": 3.11, "Voronoi_volume_A3": 14.9, "from_the_nearest_W_site_A": 1.64}, "Ti_to_that_A": 4.75, "host_atoms_well_off_their_sites": 1, "over_the_lowest_form_eV": {"r²SCAN": 0.34}}, {"form": "E", "Ti": {"height_A": 1.75, "neighbours_A": {"W": [2.6, 2.66, 2.68, 2.7, 2.74, 2.8, 2.9, 2.92, 3.17, 3.23]}, "next_atom_beyond_those_A": 3.31, "Voronoi_volume_A3": 16.9, "from_the_nearest_W_site_A": 0.2, "Bader_charge_e": 1.19}, "W_atom_farthest_off_a_site": {"height_A": 0.5, "neighbours_A": {"W": [2.34, 2.44, 2.51, 2.67, 2.72, 2.73, 2.79, 2.8, 2.94, 3.07]}, "next_atom_beyond_those_A": 3.73, "Voronoi_volume_A3": 14.8, "from_the_nearest_W_site_A": 1.65}, "Ti_to_that_A": 4.06, "host_atoms_well_off_their_sites": 1, "over_the_lowest_form_eV": {"r²SCAN": 0.46}}], "lowest_form_over_the_lowest_state_of_Ti_here_eV": {"r²SCAN": 2.55, "PBEsol": 2.43, "RPBE": 2.46}, "main_hops": [{"hop": 1, "between_forms": ["B", "B"], "atoms_that_move_A": [["Ti", 2.74]], "Ti_at_the_top": {"height_A": 0.55, "neighbours_A": {"W": [2.33, 2.38, 2.38, 2.49, 2.62, 2.63, 2.98, 2.98]}, "next_atom_beyond_those_A": 3.42, "Voronoi_volume_A3": 14.8, "Bader_charge_e": 0.8}, "top_over_its_two_ends_eV": {"r²SCAN": [1.31, 1.31]}, "top_over_the_lowest_form_eV": {"r²SCAN": 1.32}}, {"hop": 2, "between_forms": ["B", "C"], "atoms_that_move_A": [["W", 2.74], ["W", 1.79], ["Ti", 1.6]], "Ti_at_the_top": {"height_A": 0.2, "neighbours_A": {"W": [2.33, 2.48, 2.64, 2.73, 2.83, 2.84, 2.84, 2.89]}, "next_atom_beyond_those_A": 3.24, "Voronoi_volume_A3": 16.4, "Bader_charge_e": 1.07}, "top_over_its_two_ends_eV": {"r²SCAN": [1.61, 1.38]}, "top_over_the_lowest_form_eV": {"r²SCAN": 1.62}}, {"hop": 3, "between_forms": ["C", "A"], "atoms_that_move_A": [["W", 2.79]], "W_at_the_top": {"height_A": 0.51, "neighbours_A": {"W": [2.36, 2.42, 2.44, 2.48, 2.7, 2.9, 3.06], "Ti": [2.63]}, "next_atom_beyond_those_A": 3.42, "Voronoi_volume_A3": 15.1, "Bader_charge_e": -0.44}, "top_over_its_two_ends_eV": {"r²SCAN": [1.67, 1.91]}, "top_over_the_lowest_form_eV": {"r²SCAN": 1.91}}, {"hop": 4, "between_forms": ["D", "E"], "atoms_that_move_A": [["W", 2.78]], "W_at_the_top": {"height_A": 0.43, "neighbours_A": {"W": [2.36, 2.42, 2.47, 2.5, 2.6, 2.7]}, "next_atom_beyond_those_A": 2.99, "Voronoi_volume_A3": 15.3, "Bader_charge_e": -0.26}, "top_over_its_two_ends_eV": {"r²SCAN": [1.59, 1.47]}, "top_over_the_lowest_form_eV": {"r²SCAN": 1.93}}], "lowest_route_along_[-111]": {"hops_in_a_repeat": 1, "repeat_A": {"[-111]": 2.74, "[2-57]": 0.0}, "highest_hop": 1, "migration_barrier_eV": {"r²SCAN": 1.32, "PBEsol": 1.3, "RPBE": 1.28}}, "lowest_route_along_[2-57]": {"hops_in_a_repeat": 20, "repeat_A": {"[-111]": 0.92, "[2-57]": 9.33}, "highest_hop": 4, "migration_barrier_eV": {"r²SCAN": 1.93, "PBEsol": 1.94, "RPBE": 1.76}}}], "result": {"in the perfect crystal": {"carried_in_r²SCAN_by": "Ti in place of W, with one W vacancy", "activation_energy_eV": {"r²SCAN": 5.57, "PBEsol": 5.29, "RPBE": 4.98}}, "along [-111]": {"carried_in_r²SCAN_by": "Ti in place of W, with one W vacancy", "activation_energy_eV": {"r²SCAN": 3.83, "PBEsol": 3.66, "RPBE": 3.54}}, "along [2-57]": {"carried_in_r²SCAN_by": "Ti in place of W, with one W vacancy", "activation_energy_eV": {"r²SCAN": 4.12, "PBEsol": 3.94, "RPBE": 3.85}}, "segregation_energy_eV_negative_if_bound": {"r²SCAN": -0.14, "PBEsol": -0.07, "RPBE": -0.12}, "easiest_top_over_the_lowest_state_in_the_perfect_crystal_eV": {"r²SCAN": 3.68, "PBEsol": 3.59, "RPBE": 3.42}, "easiest_direction_less_the_perfect_crystal_eV": {"r²SCAN": -1.75, "PBEsol": -1.63, "RPBE": -1.44}, "agreement": "The methods agree on the sign. In r²SCAN, PBEsol and RPBE the activation energy is lower along the boundary. They span 0.31 eV, or 18% of the largest.", "with_the_segregation_energy_counted": {"about": "That difference plus the segregation energy is the change in the activation energy of the flux of Ti, while it's dilute and in equilibrium with the perfect crystal. A strongly bound one soon fills its sites, and then gains less.", "easiest_direction_less_the_perfect_crystal_eV": {"r²SCAN": -1.89, "PBEsol": -1.7, "RPBE": -1.56}, "agreement": "The methods agree on the sign. In r²SCAN, PBEsol and RPBE that flux has a lower activation energy along the boundary. They span 0.33 eV, or 17% of the largest."}, "log10_rates": {"about": "The common logarithm of (kT/h) exp(−E/kT), per second, with that activation energy as E. The prefactor is assumed, and entropies and correlation are left out, so it may be off by a few powers of ten.", "at_100_C": {"easiest direction": {"r²SCAN": -38.8, "PBEsol": -36.5, "RPBE": -34.9, "spread": 3.9}, "perfect crystal": {"r²SCAN": -62.3, "PBEsol": -58.6, "RPBE": -54.4, "spread": 7.9}}, "at_400_C": {"easiest direction": {"r²SCAN": -15.5, "PBEsol": -14.3, "RPBE": -13.4, "spread": 2.1}, "perfect crystal": {"r²SCAN": -28.6, "PBEsol": -26.5, "RPBE": -24.1, "spread": 4.5}}}}, "structures": {"of": "Ti in place of W, with one W vacancy, at the boundary, relaxed in r²SCAN", "cell_A": [[10.9777, 0.0, 0.0], [-4.574, 9.3292, 0.0], [0.0, 0.0, 25.4764]], "boundary_at_z_A": 12.74, "symbols": "W W W W W W W W W W W W W W W W W W W W W W W W W W W W W W W W W W W W W W W W W W W W W W W W W W W W W W W W W W W W W W W W W W W W W W W W W W W W W W W W W W W W W W W W W W W W W W W W W W W W W W W W W W W W W W W W W W W W W W W W W W W W W W W W W W W W W W W W W W W W W W W W W W W W W W W W W W W W W W Ti", "lowest_form_A": [[3.29, 6.34, 0.62], [2.52, 8.93, 0.95], [0.81, 2.22, 1.76], [1.27, 6.88, 23.72], [2.06, 4.26, 24.53], [2.83, 1.67, 24.85], [6.03, 6.34, 0.62], [5.27, 8.93, 0.95], [3.55, 2.22, 1.76], [4.01, 6.88, 23.72], [4.81, 4.26, 24.53], [5.58, 1.67, 24.85], [8.78, 6.34, 0.62], [8.01, 8.93, 0.95], [6.3, 2.22, 1.76], [6.76, 6.88, 23.72], [7.55, 4.26, 24.53], [8.32, 1.67, 24.85], [11.52, 6.34, 0.62], [10.76, 8.93, 0.95], [9.04, 2.22, 1.76], [9.5, 6.88, 23.72], [10.3, 4.26, 24.53], [11.06, 1.67, 24.85], [2.46, 4.63, 2.38], [1.56, 7.19, 2.99], [2.52, 0.34, 3.52], [1.58, 2.86, 4.23], [0.66, 5.38, 4.85], [2.48, 7.88, 5.46], [0.66, 1.06, 6.05], [2.48, 3.58, 6.72], [1.58, 6.08, 7.33], [3.38, 8.59, 7.96], [1.55, 1.78, 8.53], [0.63, 4.3, 9.22], [2.48, 6.81, 9.81], [0.69, 0.01, 10.38], [2.35, 2.46, 10.99], [0.39, 3.01, 13.36], [1.19, 0.42, 13.63], [2.91, 7.15, 14.52], [1.22, 4.76, 15.06], [2.14, 2.15, 15.68], [1.16, 9.0, 16.17], [2.09, 6.49, 16.93], [3.02, 3.97, 17.54], [1.2, 1.46, 18.15], [3.0, 8.28, 18.75], [1.18, 5.75, 19.42], [2.07, 3.25, 20.02], [0.25, 0.73, 20.63], [2.08, 7.54, 21.24], [3.0, 5.02, 21.95], [1.13, 2.54, 22.49], [2.94, 9.3, 23.1], [5.2, 4.63, 2.38], [4.3, 7.19, 2.99], [5.26, 0.34, 3.52], [4.33, 2.85, 4.23], [3.4, 5.37, 4.84], [5.22, 7.88, 5.46], [3.41, 1.06, 6.05], [5.22, 3.58, 6.72], [4.32, 6.08, 7.33], [6.14, 8.59, 7.93], [4.3, 1.78, 8.56], [3.37, 4.31, 9.26], [5.25, 6.79, 9.79], [3.41, 0.02, 10.37], [5.1, 2.4, 11.03], [4.31, 5.06, 11.78], [3.52, 7.65, 12.15], [3.12, 3.04, 13.34], [3.98, 0.42, 13.5], [5.65, 7.15, 14.5], [3.97, 4.72, 15.09], [4.88, 2.15, 15.66], [3.91, 9.02, 16.23], [4.84, 6.49, 16.95], [5.76, 3.97, 17.55], [3.94, 1.45, 18.14], [5.74, 8.28, 18.75], [3.92, 5.75, 19.43], [4.81, 3.24, 20.02], [2.99, 0.73, 20.63], [4.82, 7.54, 21.24], [5.75, 5.02, 21.95], [3.87, 2.54, 22.49], [5.68, 9.3, 23.1], [7.95, 4.63, 2.38], [7.05, 7.19, 2.98], [8.0, 0.34, 3.52], [7.08, 2.85, 4.24], [6.14, 5.37, 4.85], [7.96, 7.88, 5.45], [6.15, 1.05, 6.07], [7.96, 3.57, 6.72], [7.07, 6.08, 7.32], [8.88, 8.59, 7.91], [7.02, 1.75, 8.58], [6.12, 4.29, 9.24], [7.99, 6.78, 9.76], [6.1, -0.1, 10.6], [7.84, 2.4, 11.02], [7.05, 5.05, 11.78], [6.33, 7.64, 12.12], [5.87, 3.06, 13.36], [6.72, 0.5, 13.4], [8.42, 7.17, 14.46], [6.72, 4.74, 15.1], [7.61, 2.16, 15.69], [6.66, 9.01, 16.23], [7.59, 6.5, 16.93], [8.51, 3.98, 17.54], [6.67, 1.45, 18.14], [8.49, 8.28, 18.75], [6.67, 5.75, 19.42], [7.56, 3.25, 20.02], [5.73, 0.73, 20.63], [7.57, 7.54, 21.24], [8.5, 5.02, 21.95], [6.62, 2.54, 22.49], [8.42, 9.3, 23.1], [10.69, 4.63, 2.38], [9.79, 7.19, 2.98], [10.75, 0.34, 3.52], [9.82, 2.85, 4.23], [8.89, 5.37, 4.84], [10.71, 7.89, 5.46], [8.89, 1.05, 6.06], [10.71, 3.58, 6.72], [9.81, 6.08, 7.32], [11.63, 8.59, 7.96], [9.78, 1.77, 8.55], [8.86, 4.28, 9.23], [10.74, 6.76, 9.81], [8.9, 0.0, 10.42], [10.6, 2.44, 11.0], [9.75, 5.01, 11.77], [9.15, 7.62, 12.08], [8.62, 3.02, 13.37], [9.44, 0.43, 13.67], [11.21, 7.22, 14.3], [9.48, 4.76, 15.07], [10.36, 2.17, 15.69], [9.41, 9.0, 16.2], [10.34, 6.51, 16.89], [11.25, 3.98, 17.54], [9.42, 1.46, 18.15], [11.23, 8.28, 18.74], [9.41, 5.75, 19.41], [10.3, 3.25, 20.02], [8.48, 0.74, 20.63], [10.31, 7.54, 21.24], [11.24, 5.02, 21.95], [9.36, 2.54, 22.49], [11.17, 9.3, 23.1], [1.56, 5.21, 11.94]], "top_of_the_easiest_route_A": [[3.29, 6.34, 0.62], [2.52, 8.93, 0.95], [0.81, 2.22, 1.76], [1.27, 6.88, 23.72], [2.06, 4.26, 24.53], [2.83, 1.67, 24.85], [6.03, 6.34, 0.62], [5.27, 8.93, 0.95], [3.55, 2.22, 1.76], [4.01, 6.88, 23.72], [4.81, 4.26, 24.53], [5.58, 1.67, 24.85], [8.78, 6.34, 0.62], [8.01, 8.93, 0.95], [6.3, 2.22, 1.76], [6.76, 6.88, 23.72], [7.55, 4.26, 24.53], [8.32, 1.67, 24.85], [11.52, 6.34, 0.62], [10.76, 8.93, 0.95], [9.04, 2.22, 1.76], [9.5, 6.88, 23.72], [10.3, 4.26, 24.53], [11.06, 1.67, 24.85], [2.45, 4.63, 2.38], [1.54, 7.18, 2.99], [2.5, 0.33, 3.53], [1.57, 2.84, 4.24], [0.63, 5.36, 4.85], [2.44, 7.87, 5.45], [0.64, 1.03, 6.08], [2.44, 3.54, 6.72], [1.52, 6.06, 7.32], [3.35, 8.57, 7.94], [1.51, 1.73, 8.58], [0.6, 4.25, 9.24], [2.42, 6.75, 9.75], [0.59, -0.07, 10.52], [1.5, 4.99, 11.72], [0.69, 7.54, 12.21], [0.4, 3.09, 13.37], [1.37, 0.55, 13.27], [2.94, 7.19, 14.51], [1.25, 4.8, 15.1], [2.18, 2.19, 15.64], [1.2, 9.04, 16.18], [2.14, 6.53, 16.92], [3.06, 4.0, 17.52], [1.23, 1.49, 18.13], [3.04, 8.3, 18.73], [1.21, 5.77, 19.42], [2.1, 3.27, 20.01], [0.27, 0.75, 20.62], [2.1, 7.55, 21.24], [3.02, 5.03, 21.94], [1.14, 2.54, 22.49], [2.94, 9.31, 23.09], [5.19, 4.63, 2.38], [4.29, 7.18, 2.99], [5.24, 0.33, 3.52], [4.31, 2.84, 4.24], [3.37, 5.36, 4.85], [5.2, 7.87, 5.46], [3.38, 1.03, 6.07], [5.19, 3.55, 6.72], [4.28, 6.05, 7.32], [6.1, 8.56, 7.96], [4.24, 1.74, 8.58], [3.34, 4.26, 9.2], [5.18, 6.75, 9.77], [3.32, -0.09, 10.53], [5.1, 2.4, 11.02], [4.23, 4.98, 11.69], [3.36, 7.55, 12.07], [3.15, 3.13, 13.35], [4.11, 0.61, 13.28], [4.04, 4.81, 15.06], [4.9, 2.18, 15.65], [3.99, 9.02, 16.16], [4.93, 6.55, 16.86], [5.79, 3.99, 17.55], [3.96, 1.47, 18.11], [5.78, 8.3, 18.75], [3.96, 5.78, 19.4], [4.84, 3.26, 20.01], [3.01, 0.75, 20.62], [4.84, 7.55, 21.23], [5.76, 5.03, 21.95], [3.88, 2.54, 22.49], [5.69, 9.31, 23.09], [7.94, 4.63, 2.38], [7.03, 7.18, 2.99], [7.99, 0.33, 3.52], [7.06, 2.84, 4.24], [6.12, 5.36, 4.85], [7.94, 7.87, 5.47], [6.12, 1.03, 6.07], [7.93, 3.55, 6.72], [7.03, 6.06, 7.33], [8.83, 8.56, 7.98], [7.0, 1.74, 8.56], [6.09, 4.26, 9.22], [7.92, 6.76, 9.86], [6.07, -0.04, 10.45], [7.84, 2.39, 11.02], [6.98, 5.01, 11.77], [6.0, 7.46, 12.22], [5.9, 3.1, 13.34], [6.82, 0.51, 13.48], [6.79, 4.72, 15.13], [7.13, 7.24, 14.48], [7.66, 2.18, 15.67], [6.74, 9.1, 16.25], [7.65, 6.5, 17.0], [8.55, 3.98, 17.55], [6.71, 1.47, 18.12], [8.53, 8.32, 18.75], [6.7, 5.76, 19.42], [7.58, 3.26, 20.02], [5.76, 0.75, 20.62], [7.59, 7.55, 21.24], [8.51, 5.03, 21.95], [6.63, 2.54, 22.49], [8.43, 9.31, 23.1], [10.68, 4.63, 2.38], [9.77, 7.18, 2.99], [10.73, 0.33, 3.52], [9.8, 2.84, 4.24], [8.86, 5.36, 4.85], [10.68, 7.87, 5.46], [8.87, 1.03, 6.06], [10.67, 3.55, 6.73], [9.76, 6.06, 7.34], [11.58, 8.57, 7.95], [9.75, 1.74, 8.57], [8.82, 4.27, 9.24], [10.64, 6.77, 9.83], [8.82, -0.03, 10.42], [10.57, 2.38, 11.03], [9.74, 5.0, 11.76], [8.86, 7.47, 12.43], [8.64, 3.07, 13.36], [9.57, 0.46, 13.39], [10.99, 7.17, 14.59], [9.46, 4.86, 15.04], [10.39, 2.21, 15.67], [9.44, 9.02, 16.12], [10.37, 6.51, 16.99], [11.28, 3.99, 17.53], [9.45, 1.48, 18.14], [11.27, 8.31, 18.74], [9.45, 5.76, 19.44], [10.33, 3.26, 20.02], [8.5, 0.74, 20.62], [10.33, 7.56, 21.24], [11.26, 5.03, 21.95], [9.37, 2.54, 22.49], [11.18, 9.31, 23.09], [2.35, 2.38, 11.05]]}, "run_times": ["search for forms and paths on the learned potential PET-MAD, 21 runs (127 to 161 atoms): 1 to 1,640 s each on 8 vCPUs (AMD EPYC, AMD EPYC 9755, Intel Xeon).", "search for forms and paths on the learned potential PET-MAD, 2 runs (159 to 161 atoms): 1,397 to 4,325 s each on 16 vCPUs (AMD EPYC 9755, Intel Xeon 6975P-C).", "force constants on the learned potential PET-MAD, from which DFT's optimiser starts, 27 runs (159 to 161 atoms): 41 to 287 s each on 8 vCPUs (AMD EPYC 9755).", "r²SCAN relaxations of forms, paths and saddles in the DFT code, 31 runs (159 to 161 atoms): 14 to 222 s each on one H100.", "r²SCAN single point, with a search for lower electronic states, in the DFT code, 26 runs (128 to 161 atoms): 37 to 57 s each on one H100.", "PBEsol stresses of the perfect crystal, for its lattice, in the DFT code (1 atoms): 4 s on 16 vCPUs (AMD EPYC).", "PBEsol single point, with a search for lower electronic states, in the DFT code, 10 runs (159 to 161 atoms): 25 to 32 s each on one H100.", "RPBE stresses of the perfect crystal, for its lattice, in the DFT code (1 atoms): 5 s on 16 vCPUs (AMD EPYC).", "RPBE single point, with a search for lower electronic states, in the DFT code, 10 runs (159 to 161 atoms): 25 to 44 s each on one H100.", "PBEsol single point, with a search for lower electronic states, in the DFT code, 2 runs (128 to 160 atoms): 88 to 579 s each on 16 vCPUs (AMD EPYC, Intel Xeon).", "RPBE single point, with a search for lower electronic states, in the DFT code, 2 runs (128 to 160 atoms): 81 to 888 s each on 16 vCPUs (AMD EPYC, Intel Xeon).", "r²SCAN relaxations of forms, paths and saddles in the DFT code, 5 runs (127 to 128 atoms): 152 to 631 s each on 8 vCPUs (AMD EPYC).", "PBEsol single point, with a search for lower electronic states, in the DFT code, 4 runs (127 to 128 atoms): 13 to 20 s each on one H200.", "RPBE single point, with a search for lower electronic states, in the DFT code, 4 runs (127 to 128 atoms): 18 to 21 s each on one H200.", "r²SCAN single point, with a search for lower electronic states, in the DFT code, 7 runs (127 to 128 atoms): 248 to 293 s each on 16 vCPUs (AMD EPYC)."]}